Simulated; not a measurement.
{"series": "Mean threshold displacement energies in the β-Si₃N₄ structure", "what_changes": "the crystal and the struck atom", "about": "These values are gathered from the members' own records, and the series may have further members that aren't given here. A pair of members is compared in the methods that have both. The methods disagree on it if two put it in opposite orders, each by more than any stated margin, and it's otherwise too close to tell if one is within that margin. Signs are counted likewise. A percentage is null where the mean size is within the margin. Agreement between methods doesn't show that they're right.", "quantities": [{"quantity": "the mean over random directions of the threshold for any lasting damage, in eV", "methods_and_checks": ["Molecular dynamics in r²SCAN, in VASP, from rest, in cells of about 140 to 200 atoms. The damage may be among any of the crystal's elements, and not only the struck one. In crystals of this sort these thresholds haven't been checked against measurements. In oxides, the same method's least thresholds for O came out 60% and 72% under two measured ones."], "members": [{"member": "N off the threefold axes, bonded to 3 Si, in Si3N4 (β-Si₃N₄ structure)", "note": "It's the mean of only 6 directions, with a standard error of 18%.", "r²SCAN": 28.5}, {"member": "N on a threefold axis, bonded to 3 Si, in Si3N4 (β-Si₃N₄ structure)", "note": "It's the mean of only 6 directions, with a standard error of 22%.", "r²SCAN": 23.1}, {"member": "Si, bonded to 4 N, in Si3N4 (β-Si₃N₄ structure)", "note": "It's the mean of only 6 directions, with a standard error of 13%. In 1 of its 6 directions, the kick empties a site of another element, and none of Si.", "r²SCAN": 62.8}]}, {"quantity": "the mean over random directions of the threshold for a vacancy and an interstitial, in eV", "methods_and_checks": ["Molecular dynamics in r²SCAN, in VASP, from rest, in cells of about 140 to 200 atoms. The damage may be among any of the crystal's elements, and not only the struck one. In crystals of this sort these thresholds haven't been checked against measurements. In oxides, the same method's least thresholds for O came out 60% and 72% under two measured ones."], "members": [{"member": "N off the threefold axes, bonded to 3 Si, in Si3N4 (β-Si₃N₄ structure)", "note": "It's the mean of only 6 directions, with a standard error of 18%.", "r²SCAN": 28.5}, {"member": "N on a threefold axis, bonded to 3 Si, in Si3N4 (β-Si₃N₄ structure)", "note": "It's the mean of only 6 directions, with a standard error of 21%.", "r²SCAN": 26.5}, {"member": "Si, bonded to 4 N, in Si3N4 (β-Si₃N₄ structure)", "note": "It's the mean of only 6 directions, with a standard error of 13%. In 1 of its 6 directions, the kick empties a site of another element, and none of Si.", "r²SCAN": 62.8}]}]}